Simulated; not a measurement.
{"formula": "Cr2TcAsO6", "space_group": "P1", "property": "electric field gradients and quadrupole couplings", "method": {"name": "r²SCAN+U (U = 1 eV on Cr)", "program": "dft", "known_error": "In our tests on 74 crystals, none a known magnet or with a U, 83 quadrupole couplings lay typically 10% from the measured ones, but small ones can be far off, and in four salts with nearly degenerate d orbitals Fe's Mössbauer splittings were mostly 1.6 to 3 times too large."}, "notes": ["The gradients are for atoms at rest. Vzz is the tensor's principal value of largest size. A coupling is the size of eQVzz/h, for the isotope's tabulated quadrupole moment Q (Stone, IAEA, INDC(NDS)-0833, 2021). A site's number counts its element's sites in the structure's order.", "The gradients are those of the magnetic state, whose order, uneven filling of the orbitals or slight distortion can give a site a gradient or an asymmetry that the structure's symmetry forbids. Where it makes a site's atoms differ, the largest is given. An NQR line leaves out the hyperfine field of that order, which would split it.", "The remaining notes are on the crystal's structure and ground state.", "r²SCAN+U can choose the wrong magnetic order, or give one to a crystal that really has none."], "caution": "The crystal's structure or ground state is in some doubt; see the notes after the results.", "values": {"sites": {"Cr1": {"Vzz_1e21_V_per_m2": -3.07, "asymmetry": 0.27, "isotope": "53Cr", "quadrupole_coupling_size_MHz": 11.1, "highest_NQR_line_MHz": 5.64}, "Cr2": {"Vzz_1e21_V_per_m2": -7.26, "asymmetry": 0.05, "isotope": "53Cr", "quadrupole_coupling_size_MHz": 26.3, "highest_NQR_line_MHz": 13.2}, "Tc": {"Vzz_1e21_V_per_m2": 4.14, "asymmetry": 0.51, "isotope": "99Tc", "quadrupole_coupling_size_MHz": 12.9, "highest_NQR_line_MHz": 2.1}, "As": {"Vzz_1e21_V_per_m2": -17.1, "asymmetry": 0.19, "Vzz_axis": "at 55° to its shortest bond (to O)", "isotope": "75As", "quadrupole_coupling_size_MHz": 129, "highest_NQR_line_MHz": 64.7}, "O1": {"Vzz_1e21_V_per_m2": -5.4, "asymmetry": 0.28, "isotope": "17O", "quadrupole_coupling_size_MHz": 3.34, "highest_NQR_line_MHz": 0.988}, "O2": {"Vzz_1e21_V_per_m2": 6.91, "asymmetry": 0.43, "isotope": "17O", "quadrupole_coupling_size_MHz": 4.28, "highest_NQR_line_MHz": 1.24}, "O3": {"Vzz_1e21_V_per_m2": -5.37, "asymmetry": 0.33, "isotope": "17O", "quadrupole_coupling_size_MHz": 3.33, "highest_NQR_line_MHz": 0.978}, "O4": {"Vzz_1e21_V_per_m2": 7.92, "asymmetry": 0.61, "isotope": "17O", "quadrupole_coupling_size_MHz": 4.9, "highest_NQR_line_MHz": 1.38}, "O5": {"Vzz_1e21_V_per_m2": -6.0, "asymmetry": 0.37, "isotope": "17O", "quadrupole_coupling_size_MHz": 3.71, "highest_NQR_line_MHz": 1.09}, "O6": {"Vzz_1e21_V_per_m2": 8.67, "asymmetry": 0.76, "isotope": "17O", "quadrupole_coupling_size_MHz": 5.37, "highest_NQR_line_MHz": 1.48}}}, "structure": {"cell": {"a": 4.994, "b": 5.068, "c": 5.796, "alpha": 65.9, "beta": 88.61, "gamma": 60.92}, "sites": [["Cr", "1a", 0, 0, 0], ["Cr", "1a", 0.466, 0.0612, 0.4247], ["Tc", "1a", 0.6729, 0.6501, 0.026], ["As", "1a", 0.2175, 0.5631, 0.6261], ["O", "1a", 0.045, 0.5602, 0.2054], ["O", "1a", 0.2755, 0.815, 0.7603], ["O", "1a", 0.3882, 0.8662, 0.2134], ["O", "1a", 0.595, 0.1356, 0.7615], ["O", "1a", 0.7364, 0.1953, 0.2115], ["O", "1a", 0.9488, 0.4555, 0.7939]], "relaxed_in": "r²SCAN+U (U = 1 eV on Cr)", "starting_structure": "a calculated one from the Alexandria database"}, "ground_state": {"method": "r²SCAN+U", "program": "dft", "energy_above_hull_meV_per_atom": 270, "magnetic_order": "ferrimagnetic"}, "notes_on_the_results": {"notes": ["By Löwdin's projections, As's p orbital along the axis of Vzz holds 0.83 electrons, and the two across it 0.60 each on average. These counts move charge from anions to cations, so they compare only between sites with like neighbours, and to about 0.03 electron. In our tests such counts followed large changes of a gradient, but not always those of about 10%.", "The remaining notes are on the crystal's structure and ground state.", "The electrons with a U may settle in several states, and this is the lowest that a search found in this cell.", "The crystal has moments on Tc, which has no U, and in our tests on such compounds the gap in r²SCAN+U was typically a third of HSE06's."]}, "run_times": {"this_property": ["r²SCAN+U single point with electric field gradients (10 atoms, 384 k-points, spin-polarised): 24 s on 16 vCPUs (AMD EPYC).", "r²SCAN+U single point (10 atoms, 384 k-points, spin-polarised): 39 s on 16 vCPUs (AMD EPYC).", "Together these used 17 vCPU-minutes."]}}